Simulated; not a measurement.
{"formula": "Mo2Cr", "space_group": "Cmcm", "property": "electric field gradients and quadrupole couplings", "method": {"name": "r²SCAN", "program": "dft", "known_error": "In our tests on 74 crystals, none a known magnet or with a U, 83 quadrupole couplings lay typically 10% from the measured ones, but small ones can be far off, and in four salts with nearly degenerate d orbitals Fe's Mössbauer splittings were mostly 1.6 to 3 times too large."}, "notes": ["The gradients are for atoms at rest. Vzz is the tensor's principal value of largest size. A coupling is the size of eQVzz/h, for the isotope's tabulated quadrupole moment Q (Stone, IAEA, INDC(NDS)-0833, 2021). A site's number counts its element's sites in the structure's order.", "The gradients are those of the magnetic state, whose order, uneven filling of the orbitals or slight distortion can give a site a gradient or an asymmetry that the structure's symmetry forbids. Where it makes a site's atoms differ, the largest is given. An NQR line leaves out the hyperfine field of that order, which would split it.", "The remaining notes are on the crystal's structure and ground state.", "r²SCAN puts the magnetic metals Cr, Fe and Co too low in energy beside many of their compounds, so one that has been made can seem unstable, most of all where that element is among its competing phases.", "r²SCAN can give a metal moments that are too large, or that the real one lacks, and can choose the wrong order."], "caution": "Some of these results are doubtful; see the notes after them.", "structure": {"cell": {"a": 3.079, "b": 12.996, "c": 4.344}, "sites": [["Mo", "4c", 0, 0.081, 0.25], ["Mo", "4c", 0, 0.7492, 0.25], ["Cr", "4c", 0, 0.4191, 0.25]], "relaxed_in": "r²SCAN", "starting_structure": "a calculated one from the Alexandria database"}, "values": {"sites": {"Mo1": {"Vzz_1e21_V_per_m2": -0.85, "asymmetry": 0.99, "isotope": "95Mo", "quadrupole_coupling_size_MHz": 0.454, "highest_NQR_line_MHz": 0.12}, "Mo2": {"Vzz_1e21_V_per_m2": -0.8, "asymmetry": 0.87, "isotope": "95Mo", "quadrupole_coupling_size_MHz": 0.428, "highest_NQR_line_MHz": 0.116}, "Cr": {"Vzz_1e21_V_per_m2": 0.81, "asymmetry": 0.87, "Vzz_axis": "along a", "isotope": "53Cr", "quadrupole_coupling_size_MHz": 2.93, "highest_NQR_line_MHz": 1.64}}}, "ground_state": {"method": "r²SCAN", "program": "dft", "energy_above_hull_meV_per_atom": 143, "magnetic_order": "antiferromagnetic"}, "notes_on_the_results": {"notes": ["By Löwdin's projections, Cr's d orbitals hold 5.11 electrons, and dxy + dx²−y² − (dxz + dyz)/2 − dz² is +0.03, with z along the axis of Vzz. These counts move charge from anions to cations, so they compare only between sites with like neighbours, and to about 0.03 electron. A positive imbalance makes Vzz more positive, but uneven p orbitals, which aren't counted, often outweigh it.", "At Mo1 and Mo2, a coarser mesh of k-points may change the gradient by up to a quarter, or by 0.04 × 10²¹ V/m² where it is small.", "Where the asymmetry is near 1, Vzz's sign and axis say little."]}, "run_times": {"this_property": ["r²SCAN single point with electric field gradients, 2 runs (12 atoms, spin-polarised): 26 s (528 k-points) and 42 s (1,056 k-points) on 16 vCPUs (AMD EPYC).", "r²SCAN single point (12 atoms, 528 k-points, spin-polarised): 31 s on 16 vCPUs (AMD EPYC).", "Together these used 26 vCPU-minutes."]}}